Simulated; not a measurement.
{"formula": "Nb2V2Mo3", "space_group": "C2/m", "property": "Bader charges", "method": {"name": "r²SCAN, with Bader's analysis of the density", "program": "our DFT code", "known_error": "In our tests on over 100 crystals, our DFT code's and VASP's mean charges of an element differed by 0.01 e in the median, and by about 0.3 e at most, in perchlorates, where our DFT code's match a calculation with all the electrons."}, "notes": ["A Bader charge is not an oxidation state: in a salt it's usually smaller, and in an alloy it also counts how the atoms share the space.", "Our own script averages the atoms' charges, and gives any maximum of the density on a bond between two like atoms of a non-metal or metalloid to those atoms.", "Electrons between the atoms, as in an electride, count as an atom's unless the density has a maximum there."], "structure": {"cell": {"a": 18.007, "b": 4.361, "c": 2.785, "beta": 95.2}, "sites": [["Nb", "4i", 0.29, 0, 0.8512], ["V", "4i", 0.4345, 0, 0.2939], ["Mo", "2a", 0, 0, 0], ["Mo", "4i", 0.1376, 0, 0.4201]], "relaxed_in": "r²SCAN", "starting_structure": "a calculated one from the Alexandria database"}, "values": {"mean_charges_e": {"Nb": 0.26, "V": 0.52, "Mo": -0.52}, "mean_basin_volumes_Å3": {"Nb": 15.9, "V": 11.8, "Mo": 17.8}}, "ground_state": {"method": "r²SCAN", "program": "our DFT code", "energy_above_hull_meV_per_atom": 54, "magnetic_order": "none"}, "run_times": {"this_property": ["Our DFT code, r²SCAN single point with Bader charges (7 atoms, 810 k-points): 37 s on 4 vCPUs (AMD EPYC)."]}}